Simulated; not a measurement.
{"formula": "Na2La2PtO6", "space_group": "C2", "property": "Bader charges", "method": {"name": "r²SCAN, with Bader's analysis of the density", "program": "our DFT code", "known_error": "In our tests on over 100 crystals, our DFT code's and VASP's mean charges of an element differed by 0.01 e in the median, and by about 0.3 e at most, in perchlorates, where our DFT code's match a calculation with all the electrons."}, "notes": ["A Bader charge is not an oxidation state: in a salt it's usually smaller, and in an alloy it also counts how the atoms share the space.", "Our own script averages the atoms' charges, and gives any maximum of the density on a bond between two like atoms of a non-metal or metalloid to those atoms.", "The values leave out spin–orbit coupling.", "The remaining notes are on the crystal's structure and ground state.", "In our tests on compounds of Rh, Ir, Pd, Pt or Au with oxygen or a halogen, the gap in r²SCAN was typically 30 to 50% narrower than HSE06's, which may itself be too wide."], "structure": {"cell": {"a": 9.47, "b": 9.377, "c": 6.69, "beta": 91.67}, "sites": [["Na", "2a", 0, 0, 0], ["Na", "2b", 0, 0.4886, 0.5], ["Na", "4c", 0.1751, 0.1706, 0.6457], ["La", "2a", 0, 0.6337, 0], ["La", "2b", 0, 0.8647, 0.5], ["La", "4c", 0.1763, 0.3067, 0.1513], ["Pt", "4c", 0.2462, 0.489, 0.7456], ["O", "4c", 0.0618, 0.3865, 0.8119], ["O", "4c", 0.0731, 0.0939, 0.3088], ["O", "4c", 0.1238, 0.6665, 0.6827], ["O", "4c", 0.1315, 0.8202, 0.1726], ["O", "4c", 0.2391, 0.425, 0.453], ["O", "4c", 0.2446, 0.056, 0.9672]], "relaxed_in": "r²SCAN", "starting_structure": "a calculated one from the Materials Project"}, "values": {"mean_charges_e": {"Na": 0.87, "La": 2.11, "Pt": 1.46, "O": -1.24}, "mean_basin_volumes_Å3": {"Na": 8.1, "La": 18.2, "Pt": 12.1, "O": 14.0}}, "ground_state": {"method": "r²SCAN", "program": "our DFT code", "energy_above_hull_meV_per_atom": 2, "magnetic_order": "none"}, "run_times": {"this_property": ["Our DFT code, r²SCAN single point with Bader charges (22 atoms, 128 k-points): 17 s on 16 vCPUs (Intel Xeon)."]}}